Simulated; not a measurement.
{"formula": "NiTeO2", "space_group": "R-3m", "property": "band gap", "method": {"name": "HSE06, without phonons or spin–orbit coupling", "program": "dft", "known_error": "In our tests HSE06 left no gap in two magnets that are measured to have one of about 1 eV or more."}, "notes": ["The calculation keeps the crystal's symmetry, so it could miss a gap that needs orbitals or charges to order, or atoms to pair.", "The remaining notes are on the crystal's structure and ground state.", "r²SCAN+U can choose the wrong magnetic order, or give one to a crystal that really has none."], "caution": "The crystal's structure or ground state is in some doubt; see the notes after the results.", "structure": {"cell": {"a": 3.156, "c": 18.549}, "sites": [["Ni", "3a", 0, 0, 0], ["Te", "3b", 0, 0, 0.5], ["O", "6c", 0, 0, 0.3892]], "relaxed_in": "r²SCAN+U (U = 2.4 eV on Ni)", "starting_structure": "a calculated one from the Alexandria database"}, "values": {"band_gap_eV": 0.0, "sizes_of_the_largest_moments_within_atomic_spheres_μB": {"Ni": 1.7}}, "ground_state": {"method": "r²SCAN+U", "program": "dft", "energy_above_hull_meV_per_atom": 202, "band_gap_eV": 0.0, "band_gap_with_spin_orbit_eV": 0.0, "magnetic_order": "antiferromagnetic", "kind_of_order_is_decided_in_this_method": false}, "notes_on_the_results": {"notes": ["The remaining notes are on the crystal's structure and ground state.", "The magnetic order is undecided, since the lowest states are too close to rank with confidence.", "The crystal comes out as a metal with its U, which suits insulators: a U favours moments, and an order of charges or orbitals that would open a gap can be missed."]}, "run_times": {"this_property": ["HSE06 single point with band energies, 2 runs (8 atoms, 169 k-points, bands at 3 k-points, spin-polarised): 20 to 31 s each on 16 vCPUs (AMD EPYC).", "PBEsol+U single point, 2 runs (8 atoms, 25 k-points, spin-polarised): 6 s each on 4 vCPUs (Intel Xeon).", "PBEsol+U search for the lowest filling of the orbitals (8 atoms, 25 k-points, spin-polarised, light settings): 10 s on 4 vCPUs (Intel Xeon).", "Together these used 15 vCPU-minutes."]}}